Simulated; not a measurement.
{"formula": "SrFe2As2", "space_group": "I4/mmm", "property": "relaxed structure and ground state", "method": {"name": "B3LYP", "program": "dft", "in_general": "The crystal is relaxed with density functional theory in a plane-wave PAW code, using B3LYP, a hybrid functional that was fitted to molecules, with a fifth of exact exchange, with spin. DFT starts from a learned potential's guess (PET-MAD or PET-OMat) where that lies near the starting structure, and from the starting structure too where the guess goes far. A few collinear magnetic orders are tried wherever a moment survives, and the relaxation keeps the starting symmetry unless such an order lowers it. All this is at 0 K, for perfectly ordered crystals, without zero-point energy, spin–orbit coupling, a Hubbard U or long-range dispersion forces. Here r²SCAN relaxes each crystal first and searches its magnetic orders. B3LYP then relaxes it again on a coarser k-mesh, and its energy is corrected to the usual mesh by the change that r²SCAN shows between the two. In HSE06, where we tested it, that leaves an error of about 2 meV per atom in an insulator, and up to 20 in a metal. Where both functionals give a crystal no moments and a gap of over 0.15 eV, and r²SCAN shows that the coarser mesh displaces its structure, that is corrected in the same way."}, "structure": {"cell": {"a": 4.05, "c": 13.172}, "sites": [["Sr", "2a", 0, 0, 0], ["Fe", "4d", 0, 0.5, 0.25], ["As", "4e", 0, 0, 0.3617]], "relaxed_in": "B3LYP", "starting_structure": "a measured one from the Crystallography Open Database", "before_relaxation": {"space_group": "I4/mmm", "cell": {"a": 3.924, "c": 12.364}, "sites": [["Sr", "2a", 0, 0, 0], ["Fe", "4d", 0, 0.5, 0.25], ["As", "4e", 0, 0, 0.36]]}}, "values": {"volume_Å3_per_atom": 21.6, "density_g_per_cm3": 5.37, "formation_energy_eV_per_atom": -0.679, "band_gap_eV": 0.92, "least_direct_gap_eV": 1.26, "magnetic_order": "antiferromagnetic", "net_spin_moment_μB_per_formula_unit": 0.0, "largest_atomic_spin_moment_μB": 3.15}, "measured": ["Measured at 297 K: a = 3.924 Å and c = 12.364 Å (Journal of Physics: Condensed Matter 20, 452201_1, 2008; COD 9016374). The relaxed volume is 13.5% larger. In the measured cell, the relaxed fractional coordinates put every atom within 0.03 Å of its measured place."], "notes_on_the_results": {"notes": ["Relaxed SrFe₂As₂: space group I4/mmm, 5 atoms in the primitive cell, 21.60 Å³ per atom, 5.37 g/cm³", "Neighbours: Sr has 8 As at 3.39 Å [SrAs₈ cube]. Fe has 4 As at 2.50 Å and 4 Fe at 2.86 Å [FeAs₄ tetrahedron]. As has 4 Fe at 2.50 Å and 4 Sr at 3.39 Å. The shortest Sr–Fe distance is 3.87 Å.", "Formation energy: −0.679 eV per atom, from fcc Sr (space group Fm-3m), ferromagnetic bcc Fe (space group Im-3m) and grey As (space group R-3m).", "Magnetism: antiferromagnetic, with no net moment. Spins are opposed in half of the Fe–Fe pairs at 2.86 Å and in all at 4.05 Å. The moments within atomic spheres, whose radii are about 0.4 of each atom's shortest bond and so grow with it, are Fe ±3.15 μB. r²SCAN searched the magnetic orders from ten collinear starts, and its best with opposed spins was then relaxed in B3LYP, as were parallel spins. In B3LYP it lies 365 meV per Fe below them, give or take 50 on these k-meshes. So that difference isn't given as the energy between orders. In r²SCAN itself, the best order with opposed spins lies 226 meV per Fe below parallel spins.", "This order strains the crystal by up to 2.9%, which is averaged out in the structure above.", "r²SCAN had relaxed the crystal to 19.97 Å³ per atom.", "Band gap (B3LYP): 0.92 eV, indirect. The least direct gap is 1.26 eV. That is in the zone of the magnetic cell, which is twice as large as the crystal's primitive cell and folds its bands. On this structure r²SCAN has no gap."]}, "run_times": {"this_calculation": ["r²SCAN single point, 16 runs: from 4 s (5 atoms, 400 k-points, light settings) to 16 s (5 atoms, 972 k-points, spin-polarised) on 4 vCPUs (AMD EPYC), summing to 2.1 min.", "r²SCAN single point, 6 runs (spin-polarised): from 8 s (10 atoms, 288 k-points, light settings) to 29 s (20 atoms, 256 k-points) on 16 vCPUs, summing to 79 s.", "r²SCAN relaxation, 4 runs (5 atoms, 400 k-points): from 4 s (2 steps) to 21 s (spin-polarised, 8 steps) on 4 vCPUs (AMD EPYC), summing to 41 s.", "r²SCAN relaxation, 3 runs (spin-polarised): from 11 s (5 atoms, 972 k-points, 5 steps) to 27 s (20 atoms, 100 k-points, 5 steps) on 16 vCPUs (AMD EPYC), summing to 57 s.", "B3LYP single point, 2 runs (10 atoms, spin-polarised): 41 s (90 k-points) and 42 s (100 k-points) on 16 vCPUs.", "B3LYP single point, 4 runs (spin-polarised): from 4.2 min (10 atoms, 100 k-points) to 8.7 min (10 atoms, 90 k-points) on 16 vCPUs, summing to 25 min.", "B3LYP relaxation (10 atoms, 100 k-points, spin-polarised, 5 steps): 3.1 min on 16 vCPUs (AMD EPYC).", "B3LYP relaxation (5 atoms, 200 k-points, spin-polarised, 5 steps): 7.7 min on 16 vCPUs (Intel Xeon).", "r²SCAN single point with band energies, 3 runs (10 atoms, 420 k-points, spin-polarised): from 6 s (bands at 7 k-points) to 20 s (bands at 190 k-points) on 16 vCPUs (AMD EPYC), summing to 43 s.", "B3LYP single point with band energies (10 atoms, 90 k-points, bands at 4 k-points, spin-polarised): 44 s on 16 vCPUs (Intel Xeon).", "Together these used 11 vCPU-hours."]}}